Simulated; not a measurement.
{"formula": "La5Y5Sc2", "space_group": "C2/m", "property": "Bader charges", "method": {"name": "r²SCAN, with Bader's analysis of the density", "program": "our DFT code", "known_error": "In our tests on over 100 crystals, our DFT code's and VASP's mean charges of an element differed by 0.01 e in the median, and by about 0.3 e at most, in perchlorates, where our DFT code's match a calculation with all the electrons."}, "notes": ["Sites are numbered by element in the order of the structure's list, and are given only where an element's atoms differ by 0.05 e or more.", "A Bader charge is not an oxidation state: in a salt it's usually smaller, and in an alloy it also counts how the atoms share the space.", "Our own script averages the atoms' charges, and gives any maximum of the density on a bond between two like atoms of a non-metal or metalloid to those atoms.", "The remaining notes are on the crystal's structure and ground state.", "r²SCAN can give a metal moments that are too large, or that the real one lacks, and can choose the wrong order."], "caution": "Some of these results are doubtful; see the notes after them.", "structure": {"cell": {"a": 15.231, "b": 5.263, "c": 11.365, "beta": 116.59}, "sites": [["La", "2a", 0, 0, 0], ["La", "4i", 0.0794, 0, 0.7515], ["La", "4i", 0.1671, 0, 0.502], ["Y", "2d", 0, 0.5, 0.5], ["Y", "4i", 0.2439, 0, 0.243], ["Y", "4i", 0.3342, 0, 0.9979], ["Sc", "4i", 0.416, 0, 0.7551]], "relaxed_in": "r²SCAN", "starting_structure": "a calculated one from the Alexandria database"}, "values": {"mean_charges_e": null}, "ground_state": {"method": "r²SCAN", "program": "our DFT code", "energy_above_hull_meV_per_atom": 68, "magnetic_order": "antiferromagnetic"}, "notes_on_the_results": {"notes": ["A run for this analysis departs from the ground state's: a moment differs by 1.28 μB. So one of the two isn't converged, or they are in different states. For that reason its figures, which follow, don't count as the crystal's values.", "Bader charges, in e, as each element's mean: La −0.12, Y +0.17 and Sc −0.13.", "Where an element's atoms differ, their charges by site are: La1 −0.14, La2 −0.16, La3 −0.06, Y1 +0.16, Y2 +0.11 and Y3 +0.23.", "The atoms' regions have mean volumes, in Å³, of: La 37.5, Y 31.8 and Sc 30.4."]}, "run_times": {"this_property": ["Our DFT code, r²SCAN single point with Bader charges, 2 runs (24 atoms, 120 k-points, spin-polarised): 6.5 to 31 min each on 16 vCPUs (AMD EPYC)."]}}